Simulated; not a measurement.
{"material": "amorphous Al₂O₃ on Ga₂AsP", "family": "amorphous insulators on silicon, germanium and other cubic channels", "design": {"channel": "Ga2AsP", "host": "Al", "guest": "Al", "share": 0.3, "nitrogen": 0}, "what": "one periodic stack of amorphous Al₂O₃ and Ga₂AsP(001), with two interfaces", "formula": "Al60Ga48As20O102P20", "method": "A stack is periodic, with two abrupt interfaces on Ga₂AsP(001), and has no native oxide, interlayer, hydrogen or fixed charge. Both of the channel's faces end in Ga. The insulator has just enough extra anions to take the electrons of the faces' cut bonds. The channel is an unstrained, ordered cell of eight atoms, and not a random alloy. The insulator was melted and quenched between the faces by the learned potential PET-MAD, with every mass set to 25 u, under restraints that keep the channel whole, its back bonds free of anions, the anions apart and the film unpolarised. Then r²SCAN relaxed it for up to about eight steps at one k-point, with the channel's inner planes held, and lined up the two sides by the potentials at their atoms. The insulator's edges are medians over 6 cells of the glass alone, which PET-MAD quenched and r²SCAN relaxed. They are from PBE0 with 1/ε∞ of exact exchange, in one snapshot of PET-MAD's zero-point and 300 K vibrations. The channel's edges are HSE06's at r²SCAN's lattice, with the valence edge raised as spin–orbit coupling raises r²SCAN's. The code is our DFT code, but for the channel's lattice and spin–orbit shift and the glass's ε∞, which are VASP's.", "check_against_measurements": {"summary": "This method failed its check, against internal photoemission from one group on 12 channels and photoemission from seven groups on silicon. Between channels, a change in the insulator's conduction edge over the channel's valence edge was 0.68 eV off (root mean square), where 0.5 was allowed and predicting no change gives 0.70. A change of insulator was 0.69 eV off for electrons, against 0.64, and 0.87 for holes, against 0.92. Without silica, both were about twice as far off as predicting no change. Against internal photoemission, the conduction edges of insulators other than silica lay 0.5 eV too low on silicon, on average, and 0.5 eV too high on germanium. Barriers for holes were 0.7 eV too high on average, and Al₂O₃'s and HfO₂'s on silicon 0.9 to 2.3 eV too high. Nine of the alloy channels weren't compared, SiGe among them. The channel's gap, which the barrier for electrons subtracts, is unchecked, as are the density, the permittivity and the bonds.", "properties": {}}, "caveats": ["The potential feels no long-range field, and it sets where the ions near the interface end up, and so the interface's dipole. Melting eight pairs again in r²SCAN moved their mean barriers by up to 0.7 eV, and the standard errors leave that out.", "A stack has a gap if r²SCAN gives it over 0.3 eV at its one k-point. The others are averaged in, and the mean is unsound if they are the majority.", "By our own rule, a cell is partly crystallised if its cations' strongest Bragg peak is over half a perfect crystal's. Glassy ones have 0.15 to 0.4 of it, and some lie between.", "The hybrid's gaps of these glasses can miss those of real films by about 2 eV either way. Silica's is 9.9 eV against a measured 8.9 (Afanas'ev and Stesmans, 2000)."], "this_stack": {"electron_barrier_ev": 1.532, "hole_barrier_ev": 3.903, "r2scan_gap_at_one_k_point_ev": 1.626}, "mean_of_all_stacks": {"electron_barrier_ev": 2.061, "hole_barrier_ev": 3.374, "percent_with_a_gap": 100.0}, "partly_crystallised": false, "strongest_bragg_peak_of_the_cations": 0.19, "mean_atom_of_the_channel_faces": {"bonds_to_insulator_anions": 2.062, "bonds_to_insulator_cations": 0.312, "bonds_along_the_face": 0.0, "share_with_under_four_bonds": 0.0}, "largest_force_left_ev_angstrom": 0.085, "quench_ps": 13.8, "structure_from_learned_potential": {"lattice_angstrom": [[11.115, 0.0, 0.0], [0.0, 11.115, 0.0], [0.0, 0.0, 31.774]], "sites_fractional": [["Ga", 0.0421, 0.0204, 0.4296], ["Ga", 0.2495, 0.2628, 0.431], ["Ga", 0.0126, 0.5427, 0.4322], ["Ga", 0.2466, 0.7477, 0.4454], ["Ga", 0.4705, 0.9751, 0.4302], ["Ga", 0.7589, 0.2211, 0.4512], ["Ga", 0.484, 0.4586, 0.4403], ["Ga", 0.7285, 0.7441, 0.4442], ["P", 0.1185, 0.3894, 0.3942], ["As", 0.3761, 0.1317, 0.3898], ["P", 0.1341, 0.8701, 0.3907], ["As", 0.3748, 0.6171, 0.4002], ["P", 0.6293, 0.3556, 0.3994], ["As", 0.8758, 0.1227, 0.3961], ["P", 0.6234, 0.8712, 0.3954], ["As", 0.862, 0.6402, 0.3914], ["Ga", 0.0012, 0.2542, 0.3508], ["Ga", 0.2466, 0.0006, 0.3485], ["Ga", 0.0038, 0.7548, 0.349], ["Ga", 0.2485, 0.5055, 0.3507], ["Ga", 0.5105, 0.252, 0.3494], ["Ga", 0.7444, 0.9978, 0.351], ["Ga", 0.5014, 0.7436, 0.3521], ["Ga", 0.742, 0.495, 0.3523], ["P", 0.125, 0.125, 0.3061], ["As", 0.375, 0.375, 0.3061], ["P", 0.125, 0.625, 0.3061], ["As", 0.375, 0.875, 0.3061], ["P", 0.625, 0.125, 0.3061], ["As", 0.875, 0.375, 0.3061], ["P", 0.625, 0.625, 0.3061], ["As", 0.875, 0.875, 0.3061], ["Ga", 0.0044, 0.0, 0.2624], ["Ga", 0.2456, 0.25, 0.2624], ["Ga", 0.0044, 0.5, 0.2624], ["Ga", 0.2456, 0.75, 0.2624], ["Ga", 0.5044, 0.0, 0.2624], ["Ga", 0.7456, 0.25, 0.2624], ["Ga", 0.5044, 0.5, 0.2624], ["Ga", 0.7456, 0.75, 0.2624], ["P", 0.125, 0.375, 0.2186], ["As", 0.375, 0.125, 0.2186], ["P", 0.125, 0.875, 0.2186], ["As", 0.375, 0.625, 0.2186], ["P", 0.625, 0.375, 0.2186], ["As", 0.875, 0.125, 0.2186], ["P", 0.625, 0.875, 0.2186], ["As", 0.875, 0.625, 0.2186], ["Ga", 0.0044, 0.25, 0.1749], ["Ga", 0.2456, 0.0, 0.1749], ["Ga", 0.0044, 0.75, 0.1749], ["Ga", 0.2456, 0.5, 0.1749], ["Ga", 0.5044, 0.25, 0.1749], ["Ga", 0.7456, 0.0, 0.1749], ["Ga", 0.5044, 0.75, 0.1749], ["Ga", 0.7456, 0.5, 0.1749], ["P", 0.125, 0.125, 0.1312], ["As", 0.375, 0.375, 0.1312], ["P", 0.125, 0.625, 0.1312], ["As", 0.375, 0.875, 0.1312], ["P", 0.625, 0.125, 0.1312], ["As", 0.875, 0.375, 0.1312], ["P", 0.625, 0.625, 0.1312], ["As", 0.875, 0.875, 0.1312], ["Ga", 0.0009, 0.002, 0.0878], ["Ga", 0.2469, 0.2509, 0.0883], ["Ga", 0.0096, 0.5035, 0.0847], ["Ga", 0.2515, 0.7472, 0.0861], ["Ga", 0.5016, 0.0005, 0.0875], ["Ga", 0.7492, 0.2506, 0.087], ["Ga", 0.5056, 0.5068, 0.0851], ["Ga", 0.7467, 0.7528, 0.0852], ["P", 0.1463, 0.3826, 0.0428], ["As", 0.3782, 0.1303, 0.0445], ["P", 0.1373, 0.8889, 0.0481], ["As", 0.384, 0.6322, 0.0356], ["P", 0.638, 0.3847, 0.0435], ["As", 0.8792, 0.1308, 0.0413], ["P", 0.6234, 0.8891, 0.0406], ["As", 0.887, 0.6394, 0.041], ["Ga", 0.0231, 0.2578, 0.0026], ["Ga", 0.236, 0.0234, 0.0002], ["Ga", 0.0353, 0.7667, 0.0013], ["Ga", 0.2967, 0.4686, 0.9931], ["Ga", 0.5068, 0.2637, 0.0053], ["Ga", 0.7182, 0.0418, 0.9989], ["Ga", 0.532, 0.752, 0.9928], ["Ga", 0.7599, 0.5116, 0.9986], ["O", 0.2933, 0.0821, 0.6086], ["Al", 0.275, 0.9957, 0.6557], ["O", 0.0884, 0.6851, 0.4597], ["O", 0.1347, 0.3426, 0.5989], ["Al", 0.9642, 0.2694, 0.79], ["Al", 0.4701, 0.6722, 0.7691], ["O", 0.0274, 0.8975, 0.9611], ["O", 0.1461, 0.8714, 0.7366], ["Al", 0.8841, 0.9949, 0.8265], ["Al", 0.4971, 0.7899, 0.5796], ["O", 0.1795, 0.5915, 0.5697], ["O", 0.7694, 0.9693, 0.9506], ["O", 0.6125, 0.621, 0.8816], ["O", 0.4052, 0.1759, 0.9118], ["Al", 0.8987, 0.0626, 0.5178], ["O", 0.3505, 0.4738, 0.5541], ["O", 0.5454, 0.0056, 0.9111], ["Al", 0.8549, 0.4466, 0.5158], ["O", 0.8021, 0.0187, 0.8768], ["O", 0.7109, 0.1053, 0.7189], ["O", 0.614, 0.1658, 0.9737], ["O", 0.596, 0.3413, 0.589], ["Al", 0.4449, 0.4431, 0.7379], ["Al", 0.6877, 0.6558, 0.9296], ["Al", 0.0726, 0.8088, 0.7843], ["O", 0.9981, 0.8662, 0.8867], ["Al", 0.5889, 0.3187, 0.8456], ["O", 0.5592, 0.7806, 0.9331], ["Al", 0.7936, 0.9615, 0.7281], ["O", 0.3366, 0.3263, 0.6278], ["O", 0.9578, 0.4478, 0.5606], ["Al", 0.699, 0.836, 0.803], ["O", 0.8444, 0.8361, 0.8261], ["Al", 0.7195, 0.4096, 0.7696], ["Al", 0.0237, 0.5894, 0.574], ["O", 0.1164, 0.6424, 0.9783], ["Al", 0.3305, 0.6392, 0.547], ["O", 0.1827, 0.8554, 0.653], ["O", 0.5756, 0.1056, 0.5628], ["O", 0.8522, 0.6122, 0.8441], ["O", 0.7678, 0.0929, 0.6257], ["O", 0.148, 0.1474, 0.4542], ["O", 0.1961, 0.7371, 0.9045], ["Al", 0.8409, 0.685, 0.7327], ["O", 0.0126, 0.1777, 0.5324], ["Al", 0.2044, 0.2143, 0.6261], ["O", 0.5015, 0.6596, 0.5464], ["O", 0.3324, 0.8953, 0.4495], ["O", 0.0379, 0.52, 0.9031], ["O", 0.5223, 0.4743, 0.6548], ["O", 0.1975, 0.0242, 0.8961], ["O", 0.7882, 0.7579, 0.6122], ["O", 0.7893, 0.5263, 0.9386], ["Al", 0.9356, 0.5549, 0.7996], ["O", 0.404, 0.3473, 0.9692], ["O", 0.5989, 0.2383, 0.7977], ["Al", 0.1224, 0.1498, 0.9182], ["O", 0.6704, 0.2354, 0.8857], ["O", 0.0797, 0.2058, 0.7572], ["Al", 0.5663, 0.157, 0.9201], ["Al", 0.0461, 0.8794, 0.6899], ["O", 0.9271, 0.5513, 0.4837], ["O", 0.6966, 0.9167, 0.6778], ["O", 0.0233, 0.156, 0.6141], ["O", 0.6559, 0.8577, 0.552], ["O", 0.5702, 0.1896, 0.6466], ["O", 0.5262, 0.4414, 0.4977], ["Al", 0.6639, 0.075, 0.6677], ["Al", 0.9261, 0.7584, 0.6383], ["O", 0.9781, 0.6853, 0.7713], ["O", 0.9658, 0.1167, 0.9163], ["Al", 0.6892, 0.593, 0.8357], ["O", 0.9479, 0.7124, 0.5488], ["O", 0.0046, 0.4136, 0.8117], ["O", 0.6194, 0.6861, 0.7952], ["O", 0.295, 0.9338, 0.9558], ["Al", 0.2768, 0.7606, 0.8568], ["Al", 0.9148, 0.437, 0.9265], ["O", 0.7507, 0.0811, 0.4969], ["O", 0.9288, 0.3633, 0.974], ["O", 0.3019, 0.7427, 0.5046], ["Al", 0.3158, 0.9158, 0.7407], ["O", 0.4464, 0.6028, 0.7162], ["Al", 0.0895, 0.4032, 0.8662], ["Al", 0.9138, 0.9634, 0.9247], ["Al", 0.7362, 0.4188, 0.591], ["Al", 0.0829, 0.04, 0.7565], ["O", 0.4016, 0.8108, 0.7677], ["O", 0.1403, 0.1521, 0.9746], ["O", 0.8288, 0.7969, 0.4893], ["O", 0.9402, 0.7501, 0.6934], ["O", 0.7158, 0.6519, 0.6917], ["O", 0.9655, 0.9127, 0.6402], ["O", 0.83, 0.3262, 0.4842], ["Al", 0.8112, 0.8173, 0.5556], ["O", 0.4307, 0.5179, 0.7877], ["O", 0.7854, 0.7736, 0.9104], ["O", 0.3432, 0.3252, 0.7311], ["Al", 0.6791, 0.9157, 0.9032], ["Al", 0.6786, 0.7711, 0.6556], ["Al", 0.9153, 0.0398, 0.6134], ["O", 0.2596, 0.0201, 0.5237], ["O", 0.3787, 0.9521, 0.6922], ["Al", 0.5064, 0.7585, 0.878], ["Al", 0.9596, 0.7067, 0.4931], ["O", 0.2503, 0.0609, 0.7567], ["O", 0.2706, 0.4865, 0.9348], ["O", 0.0435, 0.6646, 0.6234], ["Al", 0.1319, 0.0939, 0.5061], ["O", 0.9216, 0.3332, 0.8849], ["O", 0.335, 0.7462, 0.5906], ["Al", 0.3988, 0.3609, 0.5183], ["O", 0.8149, 0.2796, 0.5782], ["Al", 0.6211, 0.9996, 0.5254], ["O", 0.8199, 0.5343, 0.76], ["Al", 0.3385, 0.3322, 0.9135], ["Al", 0.258, 0.4512, 0.6004], ["Al", 0.2067, 0.7107, 0.6219], ["O", 0.2194, 0.4726, 0.8466], ["O", 0.764, 0.8174, 0.7502], ["O", 0.2893, 0.5764, 0.6419], ["O", 0.6745, 0.4413, 0.8225], ["O", 0.7581, 0.0133, 0.7873], ["Al", 0.891, 0.7567, 0.8699], ["O", 0.9169, 0.16, 0.8282], ["Al", 0.3593, 0.9009, 0.5059], ["Al", 0.4938, 0.3267, 0.6318], ["O", 0.6191, 0.8533, 0.8524], ["Al", 0.7096, 0.1603, 0.7713], ["O", 0.4477, 0.381, 0.8675], ["O", 0.1772, 0.7569, 0.8173], ["O", 0.1779, 0.2867, 0.8967], ["Al", 0.9879, 0.2822, 0.5786], ["O", 0.6419, 0.6285, 0.9829], ["O", 0.5086, 0.9821, 0.4866], ["O", 0.5349, 0.7313, 0.6346], ["Al", 0.8532, 0.187, 0.8809], ["O", 0.881, 0.9678, 0.5622], ["O", 0.3968, 0.6553, 0.8539], ["O", 0.7309, 0.5138, 0.5443], ["O", 0.8178, 0.2839, 0.7663], ["O", 0.7678, 0.4604, 0.6418], ["Al", 0.2415, 0.2051, 0.7304], ["O", 0.0133, 0.9897, 0.4873], ["O", 0.2078, 0.1438, 0.6782], ["O", 0.3682, 0.226, 0.5406], ["Al", 0.6718, 0.1936, 0.5941], ["Al", 0.1445, 0.8837, 0.9206], ["O", 0.6329, 0.6312, 0.4672], ["O", 0.3799, 0.871, 0.875], ["Al", 0.3682, 0.5018, 0.8397], ["Al", 0.3704, 0.0025, 0.9089], ["O", 0.4353, 0.924, 0.5571], ["Al", 0.1574, 0.5982, 0.9285], ["Al", 0.4376, 0.6112, 0.6598], ["O", 0.023, 0.9591, 0.7991], ["O", 0.3451, 0.3614, 0.4638], ["Al", 0.6008, 0.5711, 0.5163], ["Al", 0.6671, 0.5007, 0.6803], ["O", 0.9565, 0.9928, 0.7196], ["Al", 0.384, 0.082, 0.561], ["O", 0.6129, 0.4254, 0.7286]]}, "structure_after_r2scan": {"lattice_angstrom": [[11.115, 0.0, 0.0], [0.0, 11.115, 0.0], [0.0, 0.0, 31.774]], "sites_fractional": [["Ga", 0.0391, 0.0141, 0.4294], ["Ga", 0.2452, 0.2559, 0.4313], ["Ga", 0.0106, 0.537, 0.4322], ["Ga", 0.2423, 0.7412, 0.4456], ["Ga", 0.4657, 0.9682, 0.4313], ["Ga", 0.754, 0.2148, 0.4507], ["Ga", 0.4769, 0.449, 0.4406], ["Ga", 0.7258, 0.739, 0.4449], ["P", 0.1171, 0.3856, 0.3942], ["As", 0.3742, 0.1264, 0.3907], ["P", 0.1322, 0.8652, 0.3905], ["As", 0.3733, 0.6118, 0.401], ["P", 0.626, 0.3506, 0.4002], ["As", 0.8746, 0.1187, 0.3961], ["P", 0.6208, 0.868, 0.396], ["As", 0.8606, 0.637, 0.3917], ["Ga", 0.9996, 0.2516, 0.3508], ["Ga", 0.2439, 0.9979, 0.3485], ["Ga", 0.0014, 0.7519, 0.3487], ["Ga", 0.2468, 0.5034, 0.3506], ["Ga", 0.5077, 0.2485, 0.3496], ["Ga", 0.7419, 0.9951, 0.351], ["Ga", 0.4997, 0.7408, 0.3523], ["Ga", 0.7394, 0.4924, 0.3526], ["P", 0.125, 0.125, 0.3061], ["As", 0.375, 0.375, 0.3061], ["P", 0.125, 0.625, 0.3061], ["As", 0.375, 0.875, 0.3061], ["P", 0.625, 0.125, 0.3061], ["As", 0.875, 0.375, 0.3061], ["P", 0.625, 0.625, 0.3061], ["As", 0.875, 0.875, 0.3061], ["Ga", 0.0044, 0.0, 0.2624], ["Ga", 0.2456, 0.25, 0.2624], ["Ga", 0.0044, 0.5, 0.2624], ["Ga", 0.2456, 0.75, 0.2624], ["Ga", 0.5044, 0.0, 0.2624], ["Ga", 0.7456, 0.25, 0.2624], ["Ga", 0.5044, 0.5, 0.2624], ["Ga", 0.7456, 0.75, 0.2624], ["P", 0.125, 0.375, 0.2186], ["As", 0.375, 0.125, 0.2186], ["P", 0.125, 0.875, 0.2186], ["As", 0.375, 0.625, 0.2186], ["P", 0.625, 0.375, 0.2186], ["As", 0.875, 0.125, 0.2186], ["P", 0.625, 0.875, 0.2186], ["As", 0.875, 0.625, 0.2186], ["Ga", 0.0044, 0.25, 0.1749], ["Ga", 0.2456, 0.0, 0.1749], ["Ga", 0.0044, 0.75, 0.1749], ["Ga", 0.2456, 0.5, 0.1749], ["Ga", 0.5044, 0.25, 0.1749], ["Ga", 0.7456, 0.0, 0.1749], ["Ga", 0.5044, 0.75, 0.1749], ["Ga", 0.7456, 0.5, 0.1749], ["P", 0.125, 0.125, 0.1312], ["As", 0.375, 0.375, 0.1312], ["P", 0.125, 0.625, 0.1312], ["As", 0.375, 0.875, 0.1312], ["P", 0.625, 0.125, 0.1312], ["As", 0.875, 0.375, 0.1312], ["P", 0.625, 0.625, 0.1312], ["As", 0.875, 0.875, 0.1312], ["Ga", 0.0009, 0.0012, 0.0879], ["Ga", 0.2471, 0.2492, 0.0882], ["Ga", 0.0093, 0.5027, 0.085], ["Ga", 0.2514, 0.7455, 0.0862], ["Ga", 0.5015, 0.0001, 0.0878], ["Ga", 0.7495, 0.2486, 0.0871], ["Ga", 0.5052, 0.5062, 0.0852], ["Ga", 0.7458, 0.7518, 0.0854], ["P", 0.1432, 0.3789, 0.0429], ["As", 0.3745, 0.1249, 0.0443], ["P", 0.1343, 0.8843, 0.0482], ["As", 0.38, 0.6273, 0.0353], ["P", 0.6348, 0.3806, 0.0438], ["As", 0.8763, 0.1257, 0.041], ["P", 0.6204, 0.8847, 0.0412], ["As", 0.884, 0.6357, 0.0412], ["Ga", 0.0207, 0.2514, 0.0031], ["Ga", 0.2316, 0.0167, 0.0002], ["Ga", 0.0315, 0.76, 0.002], ["Ga", 0.2914, 0.4615, 0.9935], ["Ga", 0.5031, 0.2584, 0.0058], ["Ga", 0.714, 0.0355, 0.9991], ["Ga", 0.5275, 0.7472, 0.9931], ["Ga", 0.7547, 0.5072, 0.9996], ["O", 0.2865, 0.0702, 0.609], ["Al", 0.2663, 0.9825, 0.6555], ["O", 0.0844, 0.6786, 0.4603], ["O", 0.1271, 0.3303, 0.5995], ["Al", 0.955, 0.2571, 0.79], ["Al", 0.4631, 0.6599, 0.7688], ["O", 0.0222, 0.8898, 0.9615], ["O", 0.1371, 0.8578, 0.7368], ["Al", 0.876, 0.9827, 0.8266], ["Al", 0.4895, 0.7777, 0.5799], ["O", 0.173, 0.5785, 0.5697], ["O", 0.7629, 0.959, 0.9514], ["O", 0.6056, 0.6098, 0.8825], ["O", 0.3974, 0.1663, 0.9134], ["Al", 0.893, 0.0505, 0.5173], ["O", 0.3453, 0.4622, 0.5547], ["O", 0.5386, 0.9964, 0.9119], ["Al", 0.85, 0.4379, 0.5156], ["O", 0.7957, 0.0078, 0.8773], ["O", 0.7015, 0.0915, 0.7195], ["O", 0.6091, 0.1585, 0.9743], ["O", 0.5905, 0.328, 0.5896], ["Al", 0.4356, 0.4307, 0.7382], ["Al", 0.6814, 0.6468, 0.9301], ["Al", 0.0649, 0.7962, 0.7848], ["O", 0.9907, 0.855, 0.8871], ["Al", 0.5794, 0.3068, 0.8457], ["O", 0.5543, 0.7723, 0.9331], ["Al", 0.7844, 0.9484, 0.7282], ["O", 0.3292, 0.3127, 0.6279], ["O", 0.9515, 0.4353, 0.5605], ["Al", 0.691, 0.8242, 0.8034], ["O", 0.8356, 0.8245, 0.8268], ["Al", 0.7109, 0.3979, 0.7697], ["Al", 0.0175, 0.5764, 0.574], ["O", 0.1107, 0.6343, 0.979], ["Al", 0.3242, 0.6273, 0.5472], ["O", 0.1748, 0.8408, 0.6534], ["O", 0.5703, 0.0918, 0.5638], ["O", 0.8438, 0.6002, 0.8445], ["O", 0.7619, 0.0799, 0.6266], ["O", 0.1433, 0.1408, 0.4546], ["O", 0.189, 0.7277, 0.9051], ["Al", 0.8322, 0.6723, 0.7326], ["O", 0.0063, 0.1656, 0.5327], ["Al", 0.1954, 0.2011, 0.6263], ["O", 0.4952, 0.6476, 0.5469], ["O", 0.3275, 0.8882, 0.4501], ["O", 0.0304, 0.5105, 0.9036], ["O", 0.5141, 0.4612, 0.6549], ["O", 0.1908, 0.0146, 0.8968], ["O", 0.7805, 0.7451, 0.6125], ["O", 0.7826, 0.5173, 0.9396], ["Al", 0.9274, 0.5431, 0.7999], ["O", 0.3986, 0.3407, 0.9698], ["O", 0.5887, 0.2247, 0.7983], ["Al", 0.1159, 0.1405, 0.9187], ["O", 0.662, 0.2253, 0.8859], ["O", 0.0703, 0.1926, 0.7573], ["Al", 0.5589, 0.1478, 0.9209], ["Al", 0.0371, 0.8653, 0.69], ["O", 0.9232, 0.5428, 0.4837], ["O", 0.6879, 0.9034, 0.6781], ["O", 0.017, 0.1431, 0.6145], ["O", 0.6492, 0.8463, 0.5524], ["O", 0.5627, 0.1762, 0.6471], ["O", 0.5223, 0.4325, 0.4979], ["Al", 0.6562, 0.0618, 0.6679], ["Al", 0.9191, 0.7444, 0.638], ["O", 0.9701, 0.6734, 0.7717], ["O", 0.9595, 0.1062, 0.917], ["Al", 0.6808, 0.5806, 0.8364], ["O", 0.9419, 0.7007, 0.5495], ["O", 0.9955, 0.4012, 0.8119], ["O", 0.6111, 0.6738, 0.796], ["O", 0.2904, 0.9245, 0.9565], ["Al", 0.2698, 0.7496, 0.8574], ["Al", 0.9075, 0.4274, 0.9268], ["O", 0.7448, 0.0697, 0.497], ["O", 0.9272, 0.3567, 0.9745], ["O", 0.2973, 0.7324, 0.505], ["Al", 0.3071, 0.9026, 0.7406], ["O", 0.4375, 0.5898, 0.7163], ["Al", 0.0817, 0.3932, 0.8666], ["Al", 0.9065, 0.9526, 0.925], ["Al", 0.7304, 0.406, 0.5911], ["Al", 0.074, 0.0268, 0.7564], ["O", 0.3945, 0.7988, 0.7678], ["O", 0.1368, 0.1452, 0.975], ["O", 0.8245, 0.79, 0.4911], ["O", 0.932, 0.7355, 0.6932], ["O", 0.7066, 0.6391, 0.6921], ["O", 0.9578, 0.899, 0.6404], ["O", 0.8243, 0.3149, 0.4857], ["Al", 0.8044, 0.806, 0.5552], ["O", 0.4221, 0.507, 0.788], ["O", 0.7793, 0.764, 0.9109], ["O", 0.3337, 0.3122, 0.732], ["Al", 0.6714, 0.9052, 0.9038], ["Al", 0.6708, 0.7581, 0.6556], ["Al", 0.9089, 0.0267, 0.6134], ["O", 0.2539, 0.0102, 0.5242], ["O", 0.3696, 0.9398, 0.6923], ["Al", 0.4995, 0.7477, 0.8784], ["Al", 0.955, 0.6985, 0.4935], ["O", 0.241, 0.0473, 0.7568], ["O", 0.2634, 0.478, 0.9352], ["O", 0.0365, 0.6498, 0.6236], ["Al", 0.1265, 0.0839, 0.5061], ["O", 0.9146, 0.3224, 0.8855], ["O", 0.3277, 0.7324, 0.5912], ["Al", 0.3957, 0.3508, 0.5188], ["O", 0.8091, 0.2666, 0.5797], ["Al", 0.6172, 0.9885, 0.5257], ["O", 0.8116, 0.5224, 0.7603], ["Al", 0.3312, 0.323, 0.9142], ["Al", 0.2511, 0.4379, 0.6006], ["Al", 0.1991, 0.6967, 0.6222], ["O", 0.2103, 0.4636, 0.8466], ["O", 0.756, 0.8046, 0.7506], ["O", 0.2808, 0.5623, 0.6423], ["O", 0.6649, 0.4293, 0.8225], ["O", 0.7494, 0.0009, 0.7879], ["Al", 0.8837, 0.7452, 0.8703], ["O", 0.9094, 0.148, 0.8285], ["Al", 0.3539, 0.8906, 0.5066], ["Al", 0.4864, 0.3129, 0.6317], ["O", 0.6116, 0.8425, 0.8529], ["Al", 0.6992, 0.1474, 0.7716], ["O", 0.4386, 0.3704, 0.8677], ["O", 0.1704, 0.7468, 0.8179], ["O", 0.1709, 0.2777, 0.8973], ["Al", 0.9811, 0.269, 0.5787], ["O", 0.6393, 0.6257, 0.9841], ["O", 0.5025, 0.9712, 0.488], ["O", 0.527, 0.7184, 0.6348], ["Al", 0.8477, 0.1757, 0.8812], ["O", 0.8746, 0.9565, 0.5623], ["O", 0.3891, 0.6438, 0.8551], ["O", 0.7255, 0.5021, 0.5448], ["O", 0.8078, 0.271, 0.7668], ["O", 0.7597, 0.4477, 0.6421], ["Al", 0.2317, 0.1918, 0.7307], ["O", 0.0093, 0.9797, 0.4869], ["O", 0.1987, 0.1307, 0.6785], ["O", 0.3662, 0.2149, 0.5407], ["Al", 0.6664, 0.1807, 0.5948], ["Al", 0.1374, 0.8742, 0.9207], ["O", 0.6317, 0.6264, 0.4684], ["O", 0.373, 0.8601, 0.8758], ["Al", 0.3594, 0.4911, 0.8398], ["Al", 0.3639, 0.9924, 0.9094], ["O", 0.4271, 0.9119, 0.5583], ["Al", 0.1497, 0.589, 0.9291], ["Al", 0.4293, 0.598, 0.6599], ["O", 0.0146, 0.9463, 0.7993], ["O", 0.3393, 0.3541, 0.4648], ["Al", 0.5967, 0.5626, 0.5165], ["Al", 0.6587, 0.4879, 0.6803], ["O", 0.9474, 0.9785, 0.7199], ["Al", 0.3786, 0.0707, 0.5614], ["O", 0.6038, 0.4133, 0.7289]]}, "definitions": "The barrier for holes is the channel's valence edge less the insulator's, and that for electrons is the insulator's conduction edge less the channel's. By our own rule, the glass's valence edge passes over one filled level for every 20 anions, which in oxides usually puts it 0.2 to 0.7 eV under the highest, and with nitrogen can put it further. Its conduction edge passes over up to as many empty levels that are spread over fewer than ten atoms.", "run_times": ["r²SCAN and HSE06 on the channel's crystal in our DFT code (8 atoms): 49 s on 16 vCPUs (AMD EPYC).", "melt, quench and vibrations of the glass with PET-MAD, 6 runs (125 atoms): 1,840 to 2,189 s each on 4 vCPUs (Intel Xeon).", "r²SCAN relaxation of the glass in our DFT code, 6 runs (125 atoms): 111 to 282 s each on 16 vCPUs (AMD EPYC, Intel Xeon).", "levels of the glass in our DFT code, once with HSE06 and twice with dielectric-dependent PBE0, 6 runs (125 atoms): 141 to 354 s each on 16 vCPUs (AMD EPYC, Intel Xeon).", "melt and quench of the insulator on the channel with PET-MAD, 10 runs (250 atoms): 616 to 1,339 s each on 16 vCPUs (AMD EPYC, Intel Xeon).", "r²SCAN relaxation of the stack in our DFT code, 10 runs (250 atoms): 90 to 268 s each on 16 vCPUs (AMD EPYC)."]}